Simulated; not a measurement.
{"series": "Responses to fields and strains: AlN with 8 X on cation sites, in a cell of 48 formula units, as a film at 0% strain", "what_changes": "the element X", "about": "These values are gathered from the members' own records, and the series may have further members that aren't given here. A pair of members is compared in the methods that have both. The methods disagree on it if two put it in opposite orders, each by more than any stated margin, and it's otherwise too close to tell if one is within that margin. Signs are counted likewise. A percentage is null where the mean size is within the margin. Agreement between methods doesn't show that they're right.", "quantities": [{"quantity": "the wurtzite phase's static permittivity along c", "methods_and_checks": ["DFT, for one domain at 0 K, from structures that the learned potential PET-MAD proposed. Each functional has its own relaxations. Against measurements, the static permittivity of stress-free cells in r²SCAN+rVV10 had errors of −35 to +15% (9 values) in AlN and its alloys."], "members": [{"member": "Sc", "r²SCAN+rVV10": 10.92, "r²SCAN": 10.94, "PBEsol": 11.66, "LDA": 11.42}, {"member": "B", "r²SCAN+rVV10": 10.05, "r²SCAN": 10.12, "PBEsol": 10.5, "LDA": 10.17}, {"member": "Y", "r²SCAN+rVV10": 11.35, "r²SCAN": 11.4, "PBEsol": 12.12, "LDA": 11.83}, {"member": "Gd", "r²SCAN+rVV10": 11.41, "r²SCAN": 11.47, "PBEsol": 12.16, "LDA": 11.88}, {"member": "La", "r²SCAN+rVV10": 13.1, "r²SCAN": 13.2, "PBEsol": 14.01, "LDA": 13.69}, {"member": "Lu", "r²SCAN+rVV10": 10.68, "r²SCAN": 10.72, "PBEsol": 11.38, "LDA": 11.11}, {"member": "In", "r²SCAN+rVV10": 9.78, "r²SCAN": 9.82, "PBEsol": 10.43, "LDA": 10.12}], "agreement": {"margin": 0.05, "all methods": {"on_each_member's_sign": {"agree": 7, "disagree": 0}, "on_each_pair's_order": {"agree": 19, "disagree": 0, "too_close_to_tell": 2}}, "r²SCAN against r²SCAN+rVV10": {"on_each_member's_sign": {"agree": 7, "disagree": 0}, "on_each_pair's_order": {"agree": 21, "disagree": 0}, "mean_difference": 0.0543, "mean_absolute_difference_as_percent_of_the_mean_size": 0.5, "mean_absolute_difference_in_changes_between_members_as_percent_of_their_mean_size": 2.4}, "PBEsol against r²SCAN+rVV10": {"on_each_member's_sign": {"agree": 7, "disagree": 0}, "on_each_pair's_order": {"agree": 20, "disagree": 0, "too_close_to_tell": 1}, "mean_difference": 0.71, "mean_absolute_difference_as_percent_of_the_mean_size": 6.4, "mean_absolute_difference_in_changes_between_members_as_percent_of_their_mean_size": 12.5}, "LDA against r²SCAN+rVV10": {"on_each_member's_sign": {"agree": 7, "disagree": 0}, "on_each_pair's_order": {"agree": 19, "disagree": 0, "too_close_to_tell": 2}, "mean_difference": 0.419, "mean_absolute_difference_as_percent_of_the_mean_size": 3.8, "mean_absolute_difference_in_changes_between_members_as_percent_of_their_mean_size": 13.3}}}, {"quantity": "the wurtzite phase's e33, in C/m²", "methods_and_checks": ["DFT, for one domain at 0 K, from structures that the learned potential PET-MAD proposed. Each functional has its own relaxations. Against measurements, the constants e of stress-free cells in r²SCAN+rVV10 had errors of −13 to +24% (14 values) in AlN and its alloys."], "members": [{"member": "Sc", "r²SCAN+rVV10": 1.99, "r²SCAN": 1.93, "PBEsol": 2.08, "LDA": 2.18}, {"member": "B", "r²SCAN+rVV10": 1.18, "r²SCAN": 1.11, "PBEsol": 1.37, "LDA": 1.45}, {"member": "Y", "r²SCAN+rVV10": 1.79, "r²SCAN": 1.74, "PBEsol": 1.91, "LDA": 1.98}, {"member": "Gd", "r²SCAN+rVV10": 1.58, "r²SCAN": 1.54, "PBEsol": 1.71, "LDA": 1.77}, {"member": "La", "r²SCAN+rVV10": 1.17, "r²SCAN": 1.11, "PBEsol": 1.32, "LDA": 1.38}, {"member": "Lu", "r²SCAN+rVV10": 1.85, "r²SCAN": 1.8, "PBEsol": 1.93, "LDA": 2.01}, {"member": "In", "r²SCAN+rVV10": 1.37, "r²SCAN": 1.32, "PBEsol": 1.4, "LDA": 1.45}], "agreement": {"margin": 0.015, "all methods": {"on_each_member's_sign": {"agree": 7, "disagree": 0}, "on_each_pair's_order": {"agree": 19, "disagree": 0, "too_close_to_tell": 2}}, "r²SCAN against r²SCAN+rVV10": {"on_each_member's_sign": {"agree": 7, "disagree": 0}, "on_each_pair's_order": {"agree": 20, "disagree": 0, "too_close_to_tell": 1}, "mean_difference": -0.0543, "mean_absolute_difference_as_percent_of_the_mean_size": 3.5, "mean_absolute_difference_in_changes_between_members_as_percent_of_their_mean_size": 2.8}, "PBEsol against r²SCAN+rVV10": {"on_each_member's_sign": {"agree": 7, "disagree": 0}, "on_each_pair's_order": {"agree": 20, "disagree": 0, "too_close_to_tell": 1}, "mean_difference": 0.113, "mean_absolute_difference_as_percent_of_the_mean_size": 7.2, "mean_absolute_difference_in_changes_between_members_as_percent_of_their_mean_size": 15.6}, "LDA against r²SCAN+rVV10": {"on_each_member's_sign": {"agree": 7, "disagree": 0}, "on_each_pair's_order": {"agree": 19, "disagree": 0, "too_close_to_tell": 2}, "mean_difference": 0.184, "mean_absolute_difference_as_percent_of_the_mean_size": 11.8, "mean_absolute_difference_in_changes_between_members_as_percent_of_their_mean_size": 15.9}}}, {"quantity": "the wurtzite phase's d33 with its plane clamped, in pm/V", "methods_and_checks": ["DFT, for one domain at 0 K, from structures that the learned potential PET-MAD proposed. Each functional has its own relaxations. Against measurements, the constants d of stress-free cells in r²SCAN+rVV10 had errors of −22 to +28% (9 values) in AlN and its alloys."], "members": [{"member": "Sc", "r²SCAN+rVV10": 6.97, "r²SCAN": 6.72, "PBEsol": 8.0, "LDA": 8.12}, {"member": "B", "r²SCAN+rVV10": 2.93, "r²SCAN": 2.76, "PBEsol": 3.61, "LDA": 3.64}, {"member": "Y", "r²SCAN+rVV10": 6.15, "r²SCAN": 5.98, "PBEsol": 7.18, "LDA": 7.13}, {"member": "Gd", "r²SCAN+rVV10": 5.24, "r²SCAN": 5.1, "PBEsol": 6.18, "LDA": 6.11}, {"member": "La", "r²SCAN+rVV10": 3.78, "r²SCAN": 3.62, "PBEsol": 4.65, "LDA": 4.61}, {"member": "Lu", "r²SCAN+rVV10": 6.37, "r²SCAN": 6.18, "PBEsol": 7.26, "LDA": 7.25}, {"member": "In", "r²SCAN+rVV10": 3.8, "r²SCAN": 3.68, "PBEsol": 4.15, "LDA": 4.1}], "agreement": {"margin": 0.05, "all methods": {"on_each_member's_sign": {"agree": 7, "disagree": 0}, "on_each_pair's_order": {"agree": 20, "disagree": 1}}, "r²SCAN against r²SCAN+rVV10": {"on_each_member's_sign": {"agree": 7, "disagree": 0}, "on_each_pair's_order": {"agree": 20, "disagree": 0, "too_close_to_tell": 1}, "mean_difference": -0.171, "mean_absolute_difference_as_percent_of_the_mean_size": 3.4, "mean_absolute_difference_in_changes_between_members_as_percent_of_their_mean_size": 2.5}, "PBEsol against r²SCAN+rVV10": {"on_each_member's_sign": {"agree": 7, "disagree": 0}, "on_each_pair's_order": {"agree": 20, "disagree": 0, "too_close_to_tell": 1}, "mean_difference": 0.827, "mean_absolute_difference_as_percent_of_the_mean_size": 16.4, "mean_absolute_difference_in_changes_between_members_as_percent_of_their_mean_size": 14.3}, "LDA against r²SCAN+rVV10": {"on_each_member's_sign": {"agree": 7, "disagree": 0}, "on_each_pair's_order": {"agree": 20, "disagree": 0, "too_close_to_tell": 1}, "mean_difference": 0.817, "mean_absolute_difference_as_percent_of_the_mean_size": 16.2, "mean_absolute_difference_in_changes_between_members_as_percent_of_their_mean_size": 16.0}}}, {"quantity": "the wurtzite phase's thickness coupling kt², in %", "methods_and_checks": ["DFT, for one domain at 0 K, from structures that the learned potential PET-MAD proposed. Each functional has its own relaxations. Against measurements, the coupling of stress-free cells in r²SCAN+rVV10 had errors of −4 to +94% (7 values) in AlN and its alloys."], "members": [{"member": "Sc", "r²SCAN+rVV10": 12.5, "r²SCAN": 11.8, "PBEsol": 13.9, "LDA": 14.9}, {"member": "B", "r²SCAN+rVV10": 3.7, "r²SCAN": 3.3, "PBEsol": 5.1, "LDA": 5.5}, {"member": "Y", "r²SCAN+rVV10": 9.9, "r²SCAN": 9.3, "PBEsol": 11.3, "LDA": 11.9}, {"member": "Gd", "r²SCAN+rVV10": 7.6, "r²SCAN": 7.2, "PBEsol": 8.9, "LDA": 9.3}, {"member": "La", "r²SCAN+rVV10": 3.7, "r²SCAN": 3.3, "PBEsol": 4.7, "LDA": 5.0}, {"member": "Lu", "r²SCAN+rVV10": 11.1, "r²SCAN": 10.5, "PBEsol": 12.2, "LDA": 12.9}, {"member": "In", "r²SCAN+rVV10": 5.7, "r²SCAN": 5.3, "PBEsol": 5.9, "LDA": 6.2}], "agreement": {"margin": 0.15, "all methods": {"on_each_member's_sign": {"agree": 7, "disagree": 0}, "on_each_pair's_order": {"agree": 20, "disagree": 0, "too_close_to_tell": 1}}, "r²SCAN against r²SCAN+rVV10": {"on_each_member's_sign": {"agree": 7, "disagree": 0}, "on_each_pair's_order": {"agree": 20, "disagree": 0, "too_close_to_tell": 1}, "mean_difference": -0.5, "mean_absolute_difference_as_percent_of_the_mean_size": 6.5, "mean_absolute_difference_in_changes_between_members_as_percent_of_their_mean_size": 3.3}, "PBEsol against r²SCAN+rVV10": {"on_each_member's_sign": {"agree": 7, "disagree": 0}, "on_each_pair's_order": {"agree": 20, "disagree": 0, "too_close_to_tell": 1}, "mean_difference": 1.11, "mean_absolute_difference_as_percent_of_the_mean_size": 14.4, "mean_absolute_difference_in_changes_between_members_as_percent_of_their_mean_size": 10.4}, "LDA against r²SCAN+rVV10": {"on_each_member's_sign": {"agree": 7, "disagree": 0}, "on_each_pair's_order": {"agree": 20, "disagree": 0, "too_close_to_tell": 1}, "mean_difference": 1.64, "mean_absolute_difference_as_percent_of_the_mean_size": 21.2, "mean_absolute_difference_in_changes_between_members_as_percent_of_their_mean_size": 15.9}}}, {"quantity": "the wurtzite phase's C33, in GPa", "methods_and_checks": ["DFT, for one domain at 0 K, from structures that the learned potential PET-MAD proposed. Each functional has its own relaxations. Against measurements, the stiffness of stress-free cells in r²SCAN+rVV10 had errors of −16 to +14% (19 values) in AlN and its alloys."], "members": [{"member": "Sc", "r²SCAN+rVV10": 285.0, "r²SCAN": 287.0, "PBEsol": 260.0, "LDA": 269.0}, {"member": "B", "r²SCAN+rVV10": 404.0, "r²SCAN": 401.0, "PBEsol": 380.0, "LDA": 399.0}, {"member": "Y", "r²SCAN+rVV10": 291.0, "r²SCAN": 291.0, "PBEsol": 265.0, "LDA": 278.0}, {"member": "Gd", "r²SCAN+rVV10": 302.0, "r²SCAN": 301.0, "PBEsol": 276.0, "LDA": 290.0}, {"member": "La", "r²SCAN+rVV10": 310.0, "r²SCAN": 307.0, "PBEsol": 284.0, "LDA": 299.0}, {"member": "Lu", "r²SCAN+rVV10": 291.0, "r²SCAN": 291.0, "PBEsol": 266.0, "LDA": 277.0}, {"member": "In", "r²SCAN+rVV10": 361.0, "r²SCAN": 359.0, "PBEsol": 337.0, "LDA": 355.0}], "agreement": {"margin": 1.5, "all methods": {"on_each_member's_sign": {"agree": 7, "disagree": 0}, "on_each_pair's_order": {"agree": 20, "disagree": 0, "too_close_to_tell": 1}}, "r²SCAN against r²SCAN+rVV10": {"on_each_member's_sign": {"agree": 7, "disagree": 0}, "on_each_pair's_order": {"agree": 20, "disagree": 0, "too_close_to_tell": 1}, "mean_difference": -1.0, "mean_absolute_difference_as_percent_of_the_mean_size": 0.5, "mean_absolute_difference_in_changes_between_members_as_percent_of_their_mean_size": 4.5}, "PBEsol against r²SCAN+rVV10": {"on_each_member's_sign": {"agree": 7, "disagree": 0}, "on_each_pair's_order": {"agree": 20, "disagree": 0, "too_close_to_tell": 1}, "mean_difference": -25.1, "mean_absolute_difference_as_percent_of_the_mean_size": 7.8, "mean_absolute_difference_in_changes_between_members_as_percent_of_their_mean_size": 2.1}, "LDA against r²SCAN+rVV10": {"on_each_member's_sign": {"agree": 7, "disagree": 0}, "on_each_pair's_order": {"agree": 20, "disagree": 0, "too_close_to_tell": 1}, "mean_difference": -11.0, "mean_absolute_difference_as_percent_of_the_mean_size": 3.4, "mean_absolute_difference_in_changes_between_members_as_percent_of_their_mean_size": 9.9}}}]}